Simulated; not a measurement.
{"formula": "Mg3BeAl8O16", "space_group": "P6_3mc", "property": "Pockels effect", "method": {"name": "r²SCAN perturbation theory for χ⁽²⁾, the Raman tensors, the Born charges and the vibrations at Γ, in a clamped cell at 0 K and at low optical frequency", "program": "The DFT code for the response and the vibrations for the crystal's structure, with our own scripts for combining those by Veithen, Gonze and Ghosez's formula", "known_error": "In our tests on ten bulk crystals with gaps over 1.5 eV in r²SCAN, a main entry was typically 16% from the measured one and 0.6 to 1.3 times it, but three or four times off against films of AlN and GaN, and other entries were rougher."}, "notes": ["r is in Voigt's notation, with x along a and z along c. Symmetry gives the entries that aren't listed, and all change sign in the inverted crystal.", "Each largest value is over all polarisations of the light and directions of the field. The field's sense, which isn't given, is the one that makes r positive, and its parts' signs follow that.", "A field E changes the refractive index n by −n³rE/2.", "The remaining notes are on the crystal's structure and ground state.", "The gap in r²SCAN is typically 20 to 30% too narrow, by our tests."], "caution": "The crystal's structure or ground state is in some doubt; see the notes after the results.", "structure": {"cell": {"a": 5.68, "c": 18.323}, "sites": [["Mg", "2a", 0, 0, 0], ["Mg", "2a", 0, 0, 0.2008], ["Mg", "2b", "1/3", "2/3", 0.2665], ["Be", "2b", "1/3", "2/3", 0.0038], ["Al", "2b", "1/3", "2/3", 0.4506], ["Al", "2b", "1/3", "2/3", 0.733], ["Al", "6c", 0.1669, 0.8331, 0.8609], ["Al", "6c", 0.4984, 0.5016, 0.1066], ["O", "2a", 0, 0, 0.3088], ["O", "2b", "1/3", "2/3", 0.1615], ["O", "2b", "1/3", "2/3", 0.5483], ["O", "2b", "1/3", "2/3", 0.9165], ["O", "6c", 0.1618, 0.8382, 0.4175], ["O", "6c", 0.1853, 0.8147, 0.0476], ["O", "6c", 0.1857, 0.8143, 0.6657], ["O", "6c", 0.4807, 0.5193, 0.8003]], "relaxed_in": "r²SCAN", "starting_structure": "a measured one from the Crystallography Open Database"}, "values": {"largest_r_pm_per_V": 0.12, "largest_n3r_pm_per_V": 0.59, "largest_n3r_over_the_permittivity_along_the_field_pm_per_V": 0.07, "of_the_largest_r": {"light_polarised": "along c", "field": "along c", "electrons_part_pm_per_V": 0.04, "ions_part_pm_per_V": 0.08, "clamped_permittivity_along_the_field": 8.02, "vibrations_that_give_most": [{"frequency_cm-1": 439, "part_pm_per_V": 0.11, "kinetic_energy": "54% on O and 36% on Al"}, {"frequency_cm-1": 495, "part_pm_per_V": -0.07, "kinetic_energy": "68% on O and 24% on Al"}]}, "r_pm_per_V": {"r33": -0.12, "r13": 0.06, "r51": 0.04}, "electrons_parts_pm_per_V": {"r33": -0.04, "r13": 0.0, "r51": 0.0}, "ions_parts_pm_per_V": {"r33": -0.08, "r13": 0.05, "r51": 0.04}, "refractive_indices_for_light_polarised": {"across c": 1.717, "along c": 1.712}}, "measured": ["Measured: refractive index 1.72 (taaffeite, single crystal, at 589 nm, in the basal plane, natural gem, Burma).", "Measured: refractive index 1.718 (taaffeite, single crystal, at 589 nm, along c).", "Measured: refractive index 1.719 (taaffeite, single crystal, at 589 nm, along c)."], "ground_state": {"method": "r²SCAN", "program": "dft", "energy_above_hull_meV_per_atom": 0, "magnetic_order": "none"}, "notes_on_the_results": {"notes": ["The electrons' response keeps r²SCAN's own gap, which is about 6.3 eV on its k-mesh, though a mesh can miss the band edges. The cell is clamped, as above its acoustic resonances, so the part that a piezoelectric strain adds is left out.", "The product n³r is largest for about the same light and field as r.", "The ratio of n³r to the clamped permittivity along the field is largest for about the same light and field as r.", "The structure was relaxed with older ones.", "The remaining notes are on the crystal's structure and ground state.", "Learned potentials relaxed some other structures of this formula and put them higher, and DFT didn't calculate them, so one may still be lower."]}, "run_times": {"this_property": ["r²SCAN DFPT Γ-point phonons, permittivity and Born charges with their ground state (56 atoms, 32 k-points, further k-points of its own for the field's response): 3.3 min on 16 vCPUs (Intel Xeon).", "r²SCAN DFPT Raman tensors and χ⁽²⁾ with their ground state (56 atoms, 9 k-points, further k-points of its own for the field's response): 9.8 min on 16 vCPUs (Intel Xeon).", "Together these used 3.5 vCPU-hours."]}}